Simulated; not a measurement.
{"formula": "NaBrF2", "space_group": "P6_3/mmc", "property": "Bader charges", "method": {"name": "r²SCAN, with Bader's analysis of the density", "program": "our DFT code", "known_error": "In our tests on over 100 crystals, our DFT code's and VASP's mean charges of an element differed by 0.01 e in the median, and by about 0.3 e at most, in perchlorates, where our DFT code's match a calculation with all the electrons."}, "notes": ["A Bader charge is not an oxidation state: in a salt it's usually smaller, and in an alloy it also counts how the atoms share the space.", "Our own script averages the atoms' charges, and gives any maximum of the density on a bond between two like atoms of a non-metal or metalloid to those atoms.", "The remaining notes are on the crystal's structure and ground state.", "The gap of a halide in r²SCAN is typically 25 to 35% too narrow, by our tests."], "structure": {"cell": {"a": 3.767, "c": 11.783}, "sites": [["Na", "2a", 0, 0, 0], ["Br", "2c", "1/3", "2/3", 0.25], ["F", "4f", "1/3", "2/3", 0.0809]], "relaxed_in": "r²SCAN", "starting_structure": "a calculated one from the Alexandria database"}, "values": {"mean_charges_e": {"Na": 0.92, "Br": 0.43, "F": -0.67}, "mean_basin_volumes_Å3": {"Na": 9.0, "Br": 30.3, "F": 16.4}}, "ground_state": {"method": "r²SCAN", "program": "our DFT code", "energy_above_hull_meV_per_atom": 39, "magnetic_order": "none"}, "run_times": {"this_property": ["Our DFT code, r²SCAN single point with Bader charges (8 atoms, 400 k-points): 11 s on 4 vCPUs (Intel Xeon)."]}}